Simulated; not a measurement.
{"formula": "MoNi4Rh", "space_group": "C2/m", "property": "orbital make-up of the electronic states", "method": {"name": "r²SCAN, with Löwdin's projections of the states", "program": "our DFT code", "known_error": "In our tests on 61 crystals, our DFT code and VASP agreed within 0.05 eV on a centre and 1 point on a share nine times in ten, but another choice of orbitals often changes a share by 10 to 60% of itself, and typically moves a centre by 0.1 eV, or by 0.3 for an early metal's d and 0.7 for a metal's p."}, "notes": ["Our DFT code projects the states on free atoms' orbitals, made orthogonal by Löwdin's method, and our own script averages over energy, so counts and shares are approximate.", "A shell's centre is the mean energy of the middle 80% of its filled states, over all its element's atoms, and its marks are the means around their 10% and 90% points. Its count includes its share of the bonds, so a formally empty shell has one too.", "Energies are from the Fermi level, and states are counted down to −12 eV, or −17 for Mo 4d. A shell may have gaps between its marks, so its centre is a mean and needn't be a level. Weight in a distant band can pull a mark far out, and the centre too.", "Densities of states are of both spins, and are converged to about 5%, except beside narrow peaks and in dips. Those at the Fermi level are averaged over about 0.1 eV, so beside a steep edge they take in its tail.", "The rest of the states lies in shells that aren't named, such as most elements' outer s, or in no orbital, as between the atoms. Most metals' empty p shells aren't projected on, so their neighbours' counts and shares take in part of that weight."], "caution": "The crystal's structure or ground state is in some doubt; see the notes after the results.", "structure": {"cell": {"a": 4.446, "b": 7.623, "c": 4.439, "beta": 109.33}, "sites": [["Mo", "2a", 0, 0, 0], ["Ni", "4g", 0, 0.3318, 0], ["Ni", "4h", 0, 0.1676, 0.5], ["Rh", "2d", 0, 0.5, 0.5]], "relaxed_in": "r²SCAN", "starting_structure": "a calculated one from the Alexandria database"}, "values": {"filled_shells": {"Mo 4d": {"electrons_per_atom": 5.3, "centre_eV": -3.41, "lower_mark_eV": -5.5, "upper_mark_eV": -0.7}, "Ni 3d": {"electrons_per_atom": 8.8, "centre_eV": -2.18, "lower_mark_eV": -4.2, "upper_mark_eV": -0.7}, "Rh 4d": {"electrons_per_atom": 8.3, "centre_eV": -3.46, "lower_mark_eV": -5.4, "upper_mark_eV": -0.8}}, "states_at_the_fermi_level_per_eV_per_atom": 0.93, "mean_states_per_eV_per_atom_in_ranges_from_the_fermi_level": {"−1.5 to 0 eV": 1.55, "−0.3 to 0 eV": 1.04, "0 to 0.3 eV": 1.02, "0 to 1.5 eV": 0.89}, "shares_at_the_fermi_level_percent": {"Ni 3d": 54, "Mo 4d": 18, "Rh 4d": 18, "the rest": 9}, "states_at_the_fermi_level_per_eV_per_atom_of_its_element": {"Mo 4d": 1.02, "Ni 3d": 0.76, "Rh 4d": 1.01}}, "ground_state": {"method": "r²SCAN", "program": "our DFT code", "energy_above_hull_meV_per_atom": 86, "magnetic_order": "ferromagnetic"}, "notes_on_the_results": {"notes": ["Within 1.5 eV of the Fermi level the density of states, per eV and atom and averaged over about 0.1 eV, is highest (2.20) at −1.35 eV. Within 1.5 eV of the Fermi level it is lowest (0.67) at +0.85 eV.", "The remaining notes are on the crystal's structure and ground state.", "DFT often gives a metal weak moments that the real one lacks, so this one's may not be real."]}, "run_times": {"this_property": ["Our DFT code, r²SCAN single point with density of states (6 atoms, 900 k-points, 5,184-point k-mesh for the density of states, spin-polarised): 59 s on 16 vCPUs (AMD EPYC)."]}}